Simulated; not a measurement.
{"formula": "CsZnCrTe3", "space_group": "P2_1/m", "property": "magnetic ordering temperature, exchange couplings and magnons", "method": {"name": "r²SCAN+rVV10 fit to collinear orders' energies, with a classical Monte Carlo", "program": "The DFT code and UppASD 6.0.2", "known_error": "On insulators in our tests, it came within a quarter of the measured ordering temperature for 8 of 17, and was mostly too high."}, "notes": ["These values belong to the calculated collinear order, which may well not be the real one, and another order would have others.", "The couplings are from the energies of collinear orders, with the relaxed crystal held. 12 runs were made, in cells of up to 24 atoms. The k-meshes have 30 to 63 points.", "The Curie–Weiss temperature is much rougher than an ordering temperature, and can have the wrong sign where couplings compete.", "A coupling's neighbours are the number of such pairs that an atom of its first site has, on average.", "The model lacks the coupling between spins two steps apart along a row of neighbours that repeats every 4.18 Å. Where other fits of ours had such a coupling, it made 23 of 149 otherwise stable orders unstable, so a spiral isn't ruled out for the crystal.", "With the same couplings, quantum spins S would have mean-field and Curie–Weiss temperatures (S + 1)/S times as large as these classical ones.", "For Cr, Mn, Fe and Ni, r²SCAN's couplings are about 1.2 to 2.2 times too strong (judging by Alaei et al., arXiv:2504.15764). Classical spins order too low, which partly hides that in the temperature.", "The values leave out spin–orbit coupling.", "The remaining notes are on the crystal's structure and ground state.", "Without a U, the gap in r²SCAN+rVV10 of a compound with moments on an open d shell can be several times too narrow.", "With spin–orbit coupling a gap in r²SCAN+rVV10 is usually too narrow, so it needn't be nearer the real one than the gap without.", "r²SCAN+rVV10 can choose the wrong magnetic order, or give one to a crystal that really has none."], "caution": "Some of these results are doubtful; see the notes after them.", "values": {"curie_temperature_K": null, "mean_field_temperature_K": 414, "curie_weiss_temperature_K": 414, "model_keeps_the_order": true, "magnon_bandwidth_meV": 109, "mean_spins_with_what_they_induce_μB": {"Cr": 3.0}, "chief_couplings": [{"pair": "Cr–Cr", "distance_Å": 4.01, "neighbours": 2, "J_meV": 30.3}, {"pair": "Cr–Cr", "distance_Å": 4.18, "neighbours": 2, "J_meV": 22.9}, {"pair": "Cr–Cr", "distance_Å": 8.28, "neighbours": 2, "J_meV": 0.37}]}, "structure": {"cell": {"a": 9.599, "b": 4.176, "c": 10.629, "beta": 113.46}, "sites": [["Cs", "2e", 0.2263, 0.25, 0.2543], ["Zn", "2e", 0.0764, 0.25, 0.6056], ["Cr", "2e", 0.6694, 0.25, 0.1401], ["Te", "2e", 0.1348, 0.25, 0.8647], ["Te", "2e", 0.5208, 0.25, 0.8631], ["Te", "2e", 0.7742, 0.25, 0.4384]], "relaxed_in": "r²SCAN+rVV10", "starting_structure": "a calculated one from the Alexandria database"}, "ground_state": {"method": "r²SCAN+rVV10", "program": "dft", "energy_above_hull_meV_per_atom": 29, "magnetic_order": "ferromagnetic", "kind_of_order_is_decided_in_this_method": false}, "notes_on_the_results": {"notes": ["They are fitted to E = −Σ J e·e over pairs of unit vectors, so a positive J favours parallel spins. There are 4 couplings, out to 8.3 Å, which take in those of longer bonds. Of the couplings, 1 is too small to tell from none, and taken as none. The fit has no separate term for one bond within that reach, at 7.14 Å, so its coupling is either missing or taken in by others. The fit misses the energies by 0.48 meV per spin, where those energies span 77 meV per spin.", "All of one atom's couplings add up to: Cr +107 meV.", "In the model this order is stable against every small turn, so no spiral, canting or other order lies lower.", "In a classical Monte Carlo (UppASD) it orders at 56 K, against 414 K in mean field. Its couplings of over a twentieth of the strongest join the spins only into chains. The Monte Carlo's figure then rests on what little holds the order together, and on the shape of the sample that was simulated, so it isn't given as a value. Whether and where the real crystal orders would also depend on quantum fluctuations and on the anisotropy, which is left out.", "The magnons are from linear spin-wave theory without anisotropy, and some spins twist almost freely, at least in one direction, so no stiffness is given for the long waves.", "The remaining notes are on the crystal's structure and ground state.", "The magnetic order is undecided, since the lowest states are too close to rank with confidence.", "The gap depends on the order: in r²SCAN+rVV10 and on the same k-points, another state, with opposed spins and no net moment, has a gap that is 0.10 eV wider."]}, "run_times": {"this_property": ["r²SCAN+rVV10 single point, 12 runs (spin-polarised): from 9 s to 44 s (both of those: 24 atoms, 30 k-points) on 16 vCPUs, summing to 3.8 min.", "UppASD, classical Heisenberg Monte Carlo temperature scan with the model's ground state and spin waves (2 spins and 6 couplings per cell, supercells of some thousands of spins): 41 s on 16 vCPUs (AMD EPYC).", "Together these used 71 vCPU-minutes."]}}